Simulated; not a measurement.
{"formula": "Rb2KMgF6", "space_group": "I4/m", "property": "magnetocrystalline anisotropy and orbital moments", "method": {"name": "r²SCAN with spin–orbit coupling, by second variation with a local stand-in for r²SCAN's exchange–correlation kernel in the spins' response", "program": "dft", "known_error": "On 20 ferromagnetic metals in our tests, given their measured structures and orders, it had the measured easy direction for 15 and the anisotropy constant within a factor of two for 10, but another order can reverse its sign."}, "notes": ["These values belong to the calculated collinear order, which may well not be the real one, and another order would have others.", "The finest k-mesh has 1,728 points, with 104 empty bands and a smearing of 0.1 eV.", "An element's sites are numbered as they come in the structure.", "The remaining notes are on the crystal's structure and ground state.", "r²SCAN can give a metal moments that are too large, or that the real one lacks, and can choose the wrong order."], "caution": "The crystal's structure or ground state is in some doubt; see the notes after the results.", "structure": {"cell": {"a": 6.227, "c": 9.05}, "sites": [["Rb", "4d", 0, 0.5, 0.25], ["K", "2a", 0, 0, 0], ["Mg", "2b", 0, 0, 0.5], ["F", "4e", 0, 0, 0.281], ["F", "8h", 0.2321, 0.3346, 0]], "relaxed_in": "r²SCAN", "starting_structure": "a calculated one from the Alexandria database"}, "values": {"anisotropy_constant_MJ_per_m3": null}, "ground_state": {"method": "r²SCAN", "program": "dft", "energy_above_hull_meV_per_atom": 83, "magnetic_order": "ferromagnetic", "kind_of_order_is_decided_in_this_method": false}, "notes_on_the_results": {"notes": ["None of the figures below is given as a value, since it is an oxide or a halide that comes out as a metal, which is often false and then spoils the anisotropy.", "Spin–orbit coupling is added to the collinear state by second variation. In r²SCAN the spin moments within atomic spheres are F1 0.14, F2 0.17 μB. The net spin moment gives μ₀M = 0.07 T.", "The easy axis comes out as c. Spins at right angles to it, along a, cost 0.0121 meV per magnetic atom more, so K = 0.066 MJ/m³, to within about 0.162 from the k-points and their smearing.", "Orbital moments within atomic spheres, in second variation, with the spins along c and then along a, and positive where parallel to the atom's spin: F1 0.023 and 0.002; F2 0.003 and 0.011 μB.", "The remaining notes are on the crystal's structure and ground state.", "The magnetic order is undecided, since the lowest states are too close to rank with confidence.", "The crystal's carriers and moments are those of holes in its anions' p bands. A functional without exact exchange spreads such holes too far, and so can a hybrid on the same symmetric structure. A real crystal would probably trap them, on single anions or in bonds between two, and not be a magnetic metal."]}, "run_times": {"this_property": ["r²SCAN single point with force-theorem magnetic anisotropy, 2 runs (10 atoms, 6×6×6 k-mesh, spin-polarised): 14 s and 35 s (12×12×12 k-mesh for the non-self-consistent bands) on 16 vCPUs (AMD EPYC).", "pymatgen, Ewald sums of magnetic dipoles: 1 s on 4 vCPUs (Intel Xeon).", "Together these used 13 vCPU-minutes."]}}